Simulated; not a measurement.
{"formula": "Nb2FeSi2", "space_group": "C2/m", "property": "plasma frequency and Fermi velocity", "method": {"name": "r²SCAN", "program": "The DFT code and BoltzTraP2 26.3.1", "known_error": "In our tests on 28 metals, its plasma frequencies missed the measured ones by 13% in the median and were mostly too high, most of all in the magnets Fe and FeSn, at 1.7 and 2.6 times the measured."}, "notes": ["BoltzTraP2 interpolated the bands from 1464 irreducible k-points. The sums over the Fermi surface are at 300 K, without spin–orbit coupling. The plasma frequency is Drude's, unscreened. All electrons are taken to have one mean free path λ, which isn't calculated. Correlations that make electrons heavier are left out.", "These are the figures of the magnetic order that is given, and can change much with that order.", "The remaining notes are on the crystal's structure and ground state.", "r²SCAN puts the magnetic metals Cr, Fe and Co too low in energy beside many of their compounds, so one that has been made can seem unstable, most of all where that element is among its competing phases.", "r²SCAN can give a metal moments that are too large, or that the real one lacks, and can choose the wrong order."], "caution": "The crystal's structure or ground state is in some doubt; see the notes after the results.", "values": {"plasma_frequency_eV": 1.77, "rms_fermi_velocity_1e5_m_per_s": 1.83, "resistivity_times_mean_free_path_1e-16_ohm_m2": 31.1, "lowest_plasma_frequency_eV": 1.61, "highest_plasma_frequency_eV": 1.95, "resistivity_times_mean_free_path_along_best_axis_1e-16_ohm_m2": 26.3, "resistivity_times_mean_free_path_along_worst_axis_1e-16_ohm_m2": 36.3}, "structure": {"cell": {"a": 9.621, "b": 3.734, "c": 9.093, "beta": 118.86}, "sites": [["Nb", "4i", 0.0075, 0, 0.1759], ["Nb", "4i", 0.1892, 0, 0.6008], ["Fe", "4i", 0.2798, 0, 0.126], ["Si", "4i", 0.3566, 0, 0.9271], ["Si", "4i", 0.4842, 0, 0.6216]], "relaxed_in": "r²SCAN", "starting_structure": "a calculated one from the Open Quantum Materials Database"}, "ground_state": {"method": "r²SCAN", "program": "dft", "energy_above_hull_meV_per_atom": 48, "magnetic_order": "antiferromagnetic"}, "notes_on_the_results": {"notes": ["The plasma frequency is 1.95 eV at 8° from c, 1.75 along b and 1.61 at 8° from the normal to the bc plane, with a root mean square of 1.77. On their own k-mesh, these sums have 0.51 states per eV and atom at the Fermi level.", "The resistivity times λ is 26.3 × 10⁻¹⁶ Ω m² at 7° from c, 32.4 along b and 36.3 at 7° from the normal to the bc plane, with a harmonic mean of 31.1.", "The remaining notes are on the crystal's structure and ground state.", "Another structure of this formula, one built by analogy with a form of Nb₂NiSi₂, in space group Immm, lies 33 meV per atom below the crystal."]}, "run_times": {"this_property": ["r²SCAN single point with band energies, 11 runs (20 atoms, 320 k-points, spin-polarised): from 44 s (bands at 80 k-points) to 2.1 min (bands at 320 k-points) on 16 vCPUs (AMD EPYC), summing to 16 min.", "BoltzTraP2, band interpolation and Boltzmann transport, 4 runs (20 atoms): from 5 s (16 bands, 80 irreducible k-points) to 15 s (18 bands, 1,464 irreducible k-points) on 4 vCPUs (AMD EPYC), summing to 32 s.", "Together these used 4.2 vCPU-hours."]}}